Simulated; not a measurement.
{"formula": "CaNi4O8", "space_group": "R-3m", "property": "a calculation that gave no result", "of": {"calculation": "a search for hops corrected in HSE06", "settings": {"ion": "Ca", "by": "vacancy", "directions": 1}}, "method": {"name": "a search for hops corrected in HSE06, for the crystal as relaxed in r²SCAN+U (U = 2.4 eV on Ni)", "program": "dft"}, "notes": ["The remaining notes are on the crystal's structure and ground state.", "In our tests on oxides of divalent Mn or Ni, the gap in r²SCAN with a U was mostly too narrow, by up to 1.8 eV.", "r²SCAN+U can choose the wrong magnetic order, or give one to a crystal that really has none."], "structure": {"cell": {"a": 5.662, "c": 16.746}, "sites": [["Ca", "3a", 0, 0, 0], ["Ni", "3b", 0, 0, 0.5], ["Ni", "9d", 0.5, 0, 0.5], ["O", "6c", 0, 0, 0.2233], ["O", "18h", 0.1557, 0.8443, 0.1073]], "relaxed_in": "r²SCAN+U (U = 2.4 eV on Ni)", "starting_structure": "a calculated one from the Materials Project"}, "ground_state": {"method": "r²SCAN+U", "program": "dft", "energy_above_hull_meV_per_atom": 24, "magnetic_order": "antiferromagnetic"}, "notes_on_the_results": {"notes": ["No barrier is given for Ca by vacancies, since two of the vacancy's supercells ended in different magnetic states, with net moments of 0.0 and 2.0 μB. The search ran in the learned potential PET-OMat, in a supercell of 104 atoms that repeats every 11.3 Å, with the crystal's lattice held. The vacancy is made by removing Ca²⁺, against a uniform background charge. The lattice is r²SCAN+U's, and HSE06's own could give another barrier. r²SCAN+U by the DFT code ran first, and put the saddle that seems to limit the path at 0.66 eV, with no correction for the cell's size. That isn't HSE06's value. Energies are counted from the vacancy's lowest form, and the potential's values, in the same supercell, are in brackets. Those values and all of the potential's other figures below come from structures that the potential relaxed and DFT didn't. The hop calculated in HSE06 is one of 5.66 Å along a, with its saddle at 0.36 eV (1.03). The potential's own energies, on structures that it relaxed and DFT didn't, give 1.03 eV in this supercell. Taken as they stand, DFT's give a path in the ab plane at 0.36 eV. That figure fails a check, so it may be far off, and doesn't count as a value. In the supercell the potential has 1.03 eV for the saddle that limits its own easiest path, and on the same structures, with no atom moved, a second potential, MACE-MPA-0, has 0.63 eV."]}, "run_times": {"this_calculation": ["PBEsol+U single point, 2 runs (26 atoms, 15 k-points, spin-polarised): 14 to 18 s each on 4 vCPUs (AMD EPYC).", "PBEsol+U search for the lowest filling of the orbitals (26 atoms, 15 k-points, spin-polarised, light settings): 12 s on 4 vCPUs (AMD EPYC).", "HSE06 single point, 2 runs (26 atoms, 9 k-points, spin-polarised): 33 to 36 s each on 16 vCPUs (AMD EPYC).", "HSE06 single point, 6 runs (103 atoms, 4 k-points, spin-polarised, charged cell): 3.0 to 4.2 min each on 32 vCPUs (AMD EPYC), summing to 22 min.", "r²SCAN+U single point (26 atoms, 9 k-points, spin-polarised): 16 s on 4 vCPUs (AMD EPYC).", "r²SCAN+U single point, 15 runs (103 atoms, 4 k-points, spin-polarised, charged cell): 41 to 88 s each on 16 vCPUs (AMD EPYC), summing to 14 min.", "The learned potential PET-OMat, relaxations and nudged elastic bands for a vacancy's hops, then single points of the smaller cell in MACE-MPA-0 (103 atoms, at least 1 path, minima and saddles relaxed again with 311 atoms): 13 min on 16 vCPUs (AMD EPYC).", "The learned potential PET-OMat, finite-difference Hessian to precondition DFT's steps, 2 runs (103 atoms): 91 to 98 s each on 4 vCPUs (AMD EPYC).", "Together these used 20 vCPU-hours."]}}